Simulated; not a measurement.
{"formula": "La2MgZn4Ga3", "space_group": "P-4m2", "property": "Bader charges", "method": {"name": "r²SCAN, with Bader's analysis of the density", "program": "our DFT code", "known_error": "In our tests on over 100 crystals, our DFT code's and VASP's mean charges of an element differed by 0.01 e in the median, and by about 0.3 e at most, in perchlorates, where our DFT code's match a calculation with all the electrons."}, "notes": ["Sites are numbered by element in the order of the structure's list, and are given only where an element's atoms differ by 0.05 e or more.", "A Bader charge is not an oxidation state: in a salt it's usually smaller, and in an alloy it also counts how the atoms share the space.", "Our own script averages the atoms' charges, and gives any maximum of the density on a bond between two like atoms of a non-metal or metalloid to those atoms.", "Electrons between the atoms, as in an electride, count as an atom's unless the density has a maximum there."], "values": {"mean_charges_e": {"La": 1.45, "Mg": 1.43, "Zn": -0.61, "Ga": -0.63}, "charges_of_unlike_sites_e": {"Zn1": -0.23, "Zn2": -0.22, "Zn3": -1.0, "Ga1": -0.74, "Ga2": -0.58}, "mean_basin_volumes_Å3": {"La": 23.5, "Mg": 7.3, "Zn": 20.5, "Ga": 21.7}}, "structure": {"cell": {"a": 4.322, "c": 10.789}, "sites": [["La", "2g", 0, 0.5, 0.2637], ["Mg", "1a", 0, 0, 0], ["Zn", "1c", 0.5, 0.5, 0.5], ["Zn", "1d", 0, 0, 0.5], ["Zn", "2g", 0, 0.5, 0.8587], ["Ga", "1b", 0.5, 0.5, 0], ["Ga", "2g", 0, 0.5, 0.6295]], "relaxed_in": "r²SCAN", "starting_structure": "a calculated one from the Alexandria database"}, "ground_state": {"method": "r²SCAN", "program": "our DFT code", "energy_above_hull_meV_per_atom": 8, "magnetic_order": "none"}, "run_times": {"this_property": ["Our DFT code, r²SCAN single point with Bader charges (10 atoms, 432 k-points): 37 s on 4 vCPUs (AMD EPYC)."]}}